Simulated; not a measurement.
{"formula": "MgMn2O8", "space_group": "P-3m1", "property": "dielectric response", "method": {"name": "r²SCAN perturbation theory for the field, and r²SCAN+rVV10 finite displacements for the vibrations, at 0 K", "program": "dft"}, "notes": ["The indices and the reflectance, at normal incidence, hold well below the gap and above the vibrations, and the polarisability is by Clausius and Mossotti's relation. A single permittivity is a mean over directions, and the single index and the reflectance follow from the mean electronic permittivity. The principal indices are listed lowest first, and the birefringence is their spread.", "Tensors have x along a and y in the plane of a and b, and a Born tensor is that of the atom at its site's listed position, with a row for each direction of the field. An element's sites are numbered in the structure's order.", "The listed frequencies are harmonic, at Γ and transverse, with each degenerate set given once, and a negative one is imaginary. Stability away from Γ wasn't calculated.", "The remaining notes are on the crystal's structure and ground state.", "The gap in r²SCAN+rVV10 is typically 20 to 30% too narrow, by our tests."], "caution": "The crystal's structure or ground state is in some doubt; see the notes after the results.", "structure": {"cell": {"a": 5.574, "c": 5.322}, "sites": [["Mg", "1a", 0, 0, 0], ["Mn", "2d", "1/3", "2/3", 0.3129], ["O", "2d", "1/3", "2/3", 0.6073], ["O", "6i", 0.1763, 0.8237, 0.2164]], "relaxed_in": "r²SCAN+rVV10", "starting_structure": "a guess, made by putting other elements into another crystal's structure, and relaxing or resizing it with learned potentials"}, "values": {"static_permittivity": null, "electronic_permittivity": 3.51, "ionic_permittivity": null, "refractive_index": 1.87, "principal_refractive_indices": [1.819, 1.902, 1.902], "birefringence": 0.083, "reflectance_below_the_gap": 0.093, "electronic_polarisability_Å3_per_formula_unit": 15.6, "static_permittivity_tensor": null, "electronic_permittivity_tensor": [[3.62, 0, 0], [0, 3.62, 0], [0, 0, 3.31]], "born_charges_e": [{"site": "Mg", "mean": 3.26, "tensor": [[3.5, 0, 0], [0, 3.5, 0], [0, 0, 2.78]]}, {"site": "Mn", "mean": 2.53, "tensor": [[2.7, 0, 0], [0, 2.7, 0], [0, 0, 2.21]]}, {"site": "O1", "mean": -0.6, "tensor": [[-0.18, 0, 0], [0, -0.18, 0], [0, 0, -1.43]]}, {"site": "O2", "mean": -1.19, "tensor": [[-1.87, 0.77, -0.65], [0.77, -0.98, 0.38], [-0.59, 0.34, -0.72]]}], "infrared_active_frequencies_cm-1": [130, 294, 310, 364, 401, 434, 967, 986, 1033], "permittivity_that_each_adds": null, "other_optical_frequencies_cm-1": [-46, 85, 139, 154, 159, 367, 409, 428, 956, 977, 1035], "highest_polar_longitudinal_frequency_cm-1": 1065}, "ground_state": {"method": "r²SCAN+rVV10", "program": "dft", "energy_above_hull_meV_per_atom": 224, "magnetic_order": "none"}, "notes_on_the_results": {"notes": ["The static permittivity is too unsure to count as a result. A vibration at Γ is imaginary, at 46i cm⁻¹, so in r²SCAN+rVV10 the crystal would distort, unless zero-point motion or heat holds it. The ions' response holds only at a minimum. Moving the atoms along the vibration at 46i cm⁻¹ would lower the space group to C2/m, or further, depending on how its components are combined. As calculated, the static permittivity would be 6.84 in the plane of a and b and 4.78 along c, with a mean of 6.15.", "The lowest optical vibration's kinetic energy is 91% O, and the highest one's 70% O and 30% Mn.", "By site, the lowest vibration's kinetic energy is 80% O2 and 12% O1.", "The structure's symmetry forbids piezoelectricity.", "The remaining notes are on the crystal's structure and ground state.", "The crystal's relaxation moved far from the starting structure."], "on_the_method": {"known_error": "In our tests against measurements, in r²SCAN, electronic permittivities under 5, in transition metals' compounds, were typically 10% off (4 crystals)."}}, "run_times": {"this_property": ["r²SCAN+rVV10 finite-difference Γ-point phonons with their ground state (11 atoms, 5×5×5 k-mesh): 27 s on 16 vCPUs (AMD EPYC).", "r²SCAN DFPT permittivity and Born charges with their ground state (11 atoms, 5×5×5 k-mesh, further k-points of its own for the field's response): 13 s on 16 vCPUs (AMD EPYC).", "Together these used 11 vCPU-minutes."]}}